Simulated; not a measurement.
{"formula": "CrB4", "space_group": "Immm", "property": "surface energy and work function", "of": {"face": "(1 1 0)", "termination": "2 B, with Cr at 0.48 Å beneath it as cut"}, "method": {"name": "r²SCAN on a slab", "program": "dft", "known_error": "In our r²SCAN tests, work functions were 0.2 eV too low on average and up to 0.7 (37 faces of 16 crystals), and five elements' mean surface energies within 21% of measurement; compounds' are untested."}, "notes": ["The slab has no spin, so any moment that Cr would take up at the face is left out.", "The surface stress is rough: in our test on one face of a metal, it went from 0.8 to 1.9 N/m with the mesh and the thickness.", "The cut breaks 26.5 Cr–B (2.20 Å), 13.3 B–B (1.82 Å) and 6.6 Cr–Cr (2.85 Å) bonds per nm², for the two new faces together.", "The slab is bare and stoichiometric. A learned potential (PET-OMat) chose its cut and starting positions, from which r²SCAN relaxed it. A reconstruction may have been missed, and no other thickness was tried.", "The remaining notes are on the crystal's structure and ground state.", "A real form can lie above another if it is made at high pressure or temperature. DFT can also misrank two forms, as r²SCAN puts rutile above anatase, and hcp Co above bcc.", "r²SCAN puts the magnetic metals Cr, Fe and Co too low in energy beside many of their compounds, so one that has been made can seem unstable, most of all where that element is among its competing phases."], "caution": "The crystal's structure or ground state is in some doubt; see the notes after the results.", "values": {"surface_energy_J_per_m2": 2.44, "work_function_eV": 5.33, "tensile_surface_stress_averaged_over_directions_N_per_m": 0.1, "outer_atoms_move_out_from_slab_middle_A": {"B": -0.11}}, "structure": {"cell": {"a": 2.85, "b": 4.731, "c": 5.46}, "sites": [["Cr", "2a", 0, 0, 0], ["B", "8l", 0, 0.1961, 0.3422]], "relaxed_in": "r²SCAN", "starting_structure": "a calculated one from the Materials Project", "slab": {"atoms": 30, "thickness_A": 14.6, "surface_cell": {"a": 3.88, "b": 3.88, "gamma": 89.3}}}, "ground_state": {"method": "r²SCAN", "program": "dft", "energy_above_hull_meV_per_atom": 9, "magnetic_order": "none"}, "notes_on_the_results": {"notes": ["The remaining notes are on the crystal's structure and ground state.", "The crystal lies 9 meV per atom above another structure of this formula, one from the Materials Project in space group Pnnm."]}, "run_times": {"this_property": ["The learned potential PET-OMat, first guess at the structure, which DFT may not use (5 atoms): 14 s on 4 vCPUs (AMD EPYC).", "The learned potential PET-OMat, screening and relaxations of candidate slabs, 3 runs (at most 112 atoms): from 49 s (1 face) to 3.9 min (12 faces) on 16 vCPUs (AMD EPYC), summing to 5.7 min.", "r²SCAN relaxation in a fixed cell, 3 runs (cell with vacuum): from 18 s (30 atoms, 100 k-points, 5 steps) to 20 s (20 atoms, 169 k-points, 6 steps) on 16 vCPUs (AMD EPYC), summing to 57 s.", "r²SCAN single point, 4 runs: from 6 s (5 atoms, 19×19×19 k-mesh) to 23 s (30 atoms, 228 k-points, cell with vacuum) on 16 vCPUs (AMD EPYC), summing to 67 s.", "r²SCAN single point, 2 runs (5 atoms): 19 s (5,292 k-points) and 22 s (5,472 k-points) on 4 vCPUs (AMD EPYC).", "Together these used 2.1 vCPU-hours.", "These runs were for 3 cuts of its faces together."]}}